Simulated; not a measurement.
{"material": "amorphous InLaO₃ on GaN", "family": "amorphous insulators on GaN and silicon carbide", "design": {"channel": "GaN", "host": "La", "guest": "In", "share": 0.5, "nitrogen": 0}, "what": "one cell of amorphous InLaO₃", "formula": "In20La20O60", "method": "Quenched from the melt with the learned potential PET-MAD, which also gave the vibrations, and relaxed with its cell in r²SCAN (our DFT code). The gap with vibrations is from one snapshot, so its difference from the gap at rest is noisy. A gap is at Γ. It passes over one filled level for every 20 anions, and up to as many empty ones that are spread over fewer than ten atoms. The optical permittivity is from r²SCAN in VASP.", "check_against_measurements": {"summary": "Barriers for holes were compared with 18 photoemission values from three groups, mostly of simple oxides on GaN. A change of insulator within one group's values was 0.63 eV off, against 1.03 eV for predicting no change, but among the metal oxides alone it was hardly better than predicting no change. Barriers for electrons failed the same check (1.6 eV off, no better than no change), and oxynitrides, the interface's own dipole and the other properties are unchecked.", "properties": {"barrier for holes": {"bar": "missed, with an error in a change of 0.63 eV, where 0.5 was allowed and predicting no change gives 1.03", "least_change_taken_as_resolved": "0.65 eV"}}, "failed": {"barrier for electrons": "an error in a change of 1.63 eV, against a bar of 0.50 and 1.60 for predicting no change"}}, "known_limit": "Against 12 measured cases on GaN and SiC, ten of this method's conduction edges were within about 0.8 eV, as often high as low. MgO's was about 3 eV too low, and that of an oxide of Al and Ti 1.5 eV too high. So a change in the barrier for electrons between insulators was no better than predicting none.", "caveats": ["By our own rule, a cell is partly crystallised if its cations' strongest Bragg peak is over half a perfect crystal's. Glassy ones have 0.15 to 0.4 of it, and some lie between.", "The hybrid's gaps of these glasses can miss those of real films by about 2 eV either way. Silica's is 9.9 eV against a measured 8.9 (Afanas'ev and Stesmans, 2000), and MgO's barriers on GaN are 2.3 eV for holes and 0.1 for electrons, against a measured 1.2 and 2.8 (Supardan and colleagues, 2019)."], "quench_ps": 13.8, "partly_crystallised": false, "density_g_cm3": 6.22, "optical_permittivity_zz": 4.144, "gap_ev": {"r2scan": 2.517, "hse06": 3.439, "dielectric_dependent_pbe0": 4.094, "dielectric_dependent_pbe0_with_vibrations": 3.882}, "cations": {"In": {"anions_around": 5.0, "median_bond_angstrom": 2.148}, "La": {"anions_around": 6.8, "median_bond_angstrom": 2.477}}, "largest_force_left_ev_angstrom": 0.019, "structure_from_learned_potential": {"lattice_angstrom": [[11.731, 0.0, 0.0], [0.0, 11.731, 0.0], [0.0, 0.0, 11.731]], "sites_fractional": [["In", 0.0894, 0.3009, 0.4324], ["In", 0.5519, 0.659, 0.2569], ["In", 0.0548, 0.82, 0.5974], ["La", 0.4521, 0.4199, 0.42], ["La", 0.1733, 0.308, 0.9317], ["O", 0.6484, 0.527, 0.9162], ["O", 0.4336, 0.6315, 0.3948], ["In", 0.889, 0.1296, 0.5143], ["O", 0.8067, 0.3097, 0.8507], ["O", 0.2687, 0.0079, 0.5138], ["O", 0.48, 0.8362, 0.5496], ["O", 0.1646, 0.7315, 0.9469], ["O", 0.0355, 0.2115, 0.5788], ["In", 0.6188, 0.2003, 0.5662], ["O", 0.4878, 0.7206, 0.7593], ["O", 0.5368, 0.8344, 0.2503], ["O", 0.5625, 0.0348, 0.0825], ["O", 0.1062, 0.3996, 0.2791], ["La", 0.7828, 0.3975, 0.032], ["O", 0.4938, 0.6021, 0.106], ["La", 0.4668, 0.4141, 0.0279], ["O", 0.3196, 0.0086, 0.9905], ["In", 0.4396, 0.9147, 0.1145], ["O", 0.4447, 0.9947, 0.76], ["La", 0.0172, 0.7973, 0.1068], ["O", 0.3805, 0.5591, 0.903], ["La", 0.3047, 0.8627, 0.8414], ["In", 0.5344, 0.6723, 0.9343], ["O", 0.451, 0.4616, 0.6404], ["O", 0.0149, 0.4477, 0.5218], ["O", 0.3545, 0.1605, 0.2242], ["O", 0.2909, 0.8962, 0.2159], ["O", 0.767, 0.3204, 0.2114], ["La", 0.3522, 0.8322, 0.3967], ["O", 0.1252, 0.6384, 0.2024], ["La", 0.5193, 0.1308, 0.9102], ["La", 0.5872, 0.6715, 0.5495], ["La", 0.2837, 0.6355, 0.0756], ["O", 0.1542, 0.2062, 0.1043], ["O", 0.7895, 0.2525, 0.5921], ["In", 0.0157, 0.5, 0.1518], ["O", 0.9207, 0.5502, 0.3059], ["O", 0.1456, 0.8067, 0.436], ["O", 0.6395, 0.0242, 0.5638], ["O", 0.6987, 0.7887, 0.439], ["In", 0.8569, 0.6234, 0.6198], ["In", 0.4436, 0.0095, 0.5815], ["La", 0.7472, 0.937, 0.0843], ["O", 0.7213, 0.0485, 0.2812], ["O", 0.1028, 0.4651, 0.8338], ["In", 0.8526, 0.1396, 0.8795], ["O", 0.4054, 0.7858, 0.9978], ["O", 0.9211, 0.2358, 0.3765], ["In", 0.1058, 0.6352, 0.8102], ["O", 0.2584, 0.4331, 0.0739], ["O", 0.7298, 0.7308, 0.6913], ["O", 0.605, 0.2754, 0.0309], ["O", 0.2212, 0.2698, 0.725], ["O", 0.1461, 0.1392, 0.3546], ["La", 0.6003, 0.1981, 0.2217], ["La", 0.6349, 0.8919, 0.7469], ["La", 0.0905, 0.5888, 0.4032], ["O", 0.9832, 0.9783, 0.5194], ["O", 0.2767, 0.3251, 0.4116], ["O", 0.8448, 0.1101, 0.0523], ["O", 0.8601, 0.5148, 0.7584], ["In", 0.6323, 0.9436, 0.3883], ["La", 0.9629, 0.1895, 0.1846], ["In", 0.2616, 0.3205, 0.2157], ["La", 0.6795, 0.4207, 0.7438], ["O", 0.4447, 0.3779, 0.232], ["O", 0.9151, 0.5978, 0.0394], ["O", 0.9414, 0.7032, 0.4873], ["O", 0.8493, 0.8087, 0.2111], ["O", 0.8952, 0.8498, 0.9732], ["O", 0.6804, 0.5737, 0.3336], ["O", 0.6593, 0.7995, 0.9376], ["O", 0.9761, 0.7201, 0.725], ["O", 0.6097, 0.2984, 0.4153], ["In", 0.3685, 0.5891, 0.7308], ["In", 0.2275, 0.0516, 0.1416], ["In", 0.0948, 0.9706, 0.3759], ["La", 0.1497, 0.0932, 0.6777], ["O", 0.3851, 0.2841, 0.8949], ["O", 0.5661, 0.2519, 0.7324], ["O", 0.9758, 0.353, 0.0605], ["O", 0.4658, 0.0179, 0.3929], ["O", 0.7074, 0.0432, 0.8492], ["O", 0.2239, 0.668, 0.6796], ["In", 0.8193, 0.6991, 0.341], ["In", 0.3916, 0.2987, 0.7097], ["O", 0.0167, 0.1729, 0.8217], ["In", 0.3265, 0.1431, 0.4019], ["La", 0.7945, 0.4019, 0.3946], ["La", 0.8245, 0.6874, 0.8893], ["La", 0.9797, 0.3579, 0.7135], ["O", 0.1499, 0.903, 0.7227], ["O", 0.7208, 0.5131, 0.5624], ["O", 0.4271, 0.1955, 0.5563], ["O", 0.0604, 0.9817, 0.1999]]}, "structure_after_r2scan": {"lattice_angstrom": [[11.706, -0.208, 0.259], [-0.208, 11.834, -0.106], [0.259, -0.106, 11.638]], "sites_fractional": [["In", 0.0833, 0.2956, 0.434], ["In", 0.5516, 0.6623, 0.2561], ["In", 0.0553, 0.825, 0.5998], ["La", 0.4506, 0.4274, 0.4175], ["La", 0.168, 0.3059, 0.9348], ["O", 0.6497, 0.5265, 0.9178], ["O", 0.4294, 0.6388, 0.4008], ["In", 0.8677, 0.1251, 0.5208], ["O", 0.8087, 0.3089, 0.8501], ["O", 0.2725, 0.003, 0.5106], ["O", 0.5047, 0.8581, 0.5411], ["O", 0.1618, 0.7318, 0.9508], ["O", 0.0148, 0.2104, 0.5833], ["In", 0.6139, 0.2017, 0.5583], ["O", 0.4943, 0.7147, 0.7474], ["O", 0.5346, 0.8362, 0.249], ["O", 0.5633, 0.0316, 0.0797], ["O", 0.1018, 0.3978, 0.2819], ["La", 0.7854, 0.3972, 0.0314], ["O", 0.4888, 0.6099, 0.1046], ["La", 0.4684, 0.4149, 0.0286], ["O", 0.3222, 0.0053, 0.9954], ["In", 0.4378, 0.9105, 0.112], ["O", 0.4515, 0.9913, 0.76], ["La", 0.014, 0.7937, 0.1064], ["O", 0.386, 0.5529, 0.9004], ["La", 0.2982, 0.8635, 0.8409], ["In", 0.5338, 0.6713, 0.9272], ["O", 0.4492, 0.4582, 0.6396], ["O", 0.0168, 0.4475, 0.5246], ["O", 0.3595, 0.166, 0.2248], ["O", 0.2941, 0.9069, 0.2289], ["O", 0.7719, 0.3138, 0.2103], ["La", 0.357, 0.8341, 0.3987], ["O", 0.1217, 0.6381, 0.201], ["La", 0.5171, 0.1297, 0.912], ["La", 0.5893, 0.6723, 0.5501], ["La", 0.2818, 0.6323, 0.0708], ["O", 0.1547, 0.2036, 0.1108], ["O", 0.7784, 0.2787, 0.5861], ["In", 0.0162, 0.4954, 0.1503], ["O", 0.9154, 0.5437, 0.3048], ["O", 0.1508, 0.8049, 0.4387], ["O", 0.7008, 0.0451, 0.5443], ["O", 0.702, 0.7886, 0.4345], ["In", 0.8594, 0.6225, 0.6186], ["In", 0.4332, 0.0132, 0.5863], ["La", 0.7438, 0.9298, 0.0857], ["O", 0.7258, 0.0431, 0.2692], ["O", 0.1122, 0.4673, 0.8338], ["In", 0.8495, 0.1408, 0.8789], ["O", 0.404, 0.7854, 0.99], ["O", 0.9162, 0.2261, 0.3794], ["In", 0.1024, 0.6349, 0.8132], ["O", 0.2541, 0.4338, 0.0759], ["O", 0.7381, 0.7336, 0.6917], ["O", 0.6026, 0.2758, 0.0328], ["O", 0.2178, 0.2676, 0.7261], ["O", 0.1507, 0.1346, 0.3651], ["La", 0.6018, 0.1874, 0.2211], ["La", 0.6412, 0.8921, 0.7408], ["La", 0.0886, 0.5881, 0.4017], ["O", 0.987, 0.9782, 0.5291], ["O", 0.2735, 0.325, 0.4163], ["O", 0.8395, 0.1056, 0.0503], ["O", 0.862, 0.5151, 0.7568], ["In", 0.6397, 0.9429, 0.3909], ["La", 0.9532, 0.1846, 0.1845], ["In", 0.2591, 0.3219, 0.2189], ["La", 0.6819, 0.415, 0.7381], ["O", 0.4353, 0.392, 0.2298], ["O", 0.9168, 0.5889, 0.0354], ["O", 0.9409, 0.7031, 0.4817], ["O", 0.837, 0.7961, 0.2045], ["O", 0.8987, 0.8453, 0.9727], ["O", 0.6676, 0.5695, 0.3341], ["O", 0.6592, 0.8006, 0.9319], ["O", 0.9812, 0.7166, 0.7247], ["O", 0.6007, 0.2993, 0.4104], ["In", 0.3664, 0.5851, 0.7308], ["In", 0.2294, 0.0544, 0.148], ["In", 0.0965, 0.9658, 0.3784], ["La", 0.1359, 0.0964, 0.6705], ["O", 0.3818, 0.2797, 0.9003], ["O", 0.563, 0.2485, 0.7315], ["O", 0.9787, 0.3479, 0.0569], ["O", 0.4879, 0.0416, 0.4015], ["O", 0.706, 0.0451, 0.8403], ["O", 0.2345, 0.6809, 0.6934], ["In", 0.8169, 0.6897, 0.3391], ["In", 0.3903, 0.299, 0.7155], ["O", 0.0172, 0.1753, 0.8266], ["In", 0.3308, 0.1469, 0.4038], ["La", 0.7922, 0.3952, 0.3977], ["La", 0.821, 0.6847, 0.8906], ["La", 0.9824, 0.362, 0.7166], ["O", 0.1499, 0.9116, 0.7255], ["O", 0.7184, 0.5199, 0.5611], ["O", 0.4217, 0.193, 0.5643], ["O", 0.0608, 0.9759, 0.2035]]}, "run_times": ["r²SCAN and HSE06 on the channel's crystal in our DFT code (4 atoms): 11 s on 16 vCPUs (Intel Xeon).", "melt, quench and vibrations of the glass with PET-MAD, 6 runs (100 atoms): 862 to 1,964 s each on 4 vCPUs (AMD EPYC, Intel Xeon).", "r²SCAN relaxation of the glass in our DFT code, 6 runs (100 atoms): 172 to 938 s each on 16 vCPUs (AMD EPYC, Intel Xeon).", "levels of the glass in our DFT code, once with HSE06 and twice with dielectric-dependent PBE0, 6 runs (100 atoms): 306 to 519 s each on 16 vCPUs (AMD EPYC, Intel Xeon).", "melt and quench of the insulator on the channel with PET-MAD, 10 runs (282 atoms): 583 to 1,349 s each on 16 vCPUs (AMD EPYC, Intel Xeon).", "r²SCAN relaxation of the stack in our DFT code, 10 runs (372 atoms): 438 to 1,055 s each on 16 vCPUs (AMD EPYC, Intel Xeon)."]}